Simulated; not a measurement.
{"formula": "TiVO4", "space_group": "Cm", "property": "orbital make-up of the electronic states", "method": {"name": "r²SCAN+U (U = 1.4 eV on Ti and 1 eV on V), with Löwdin's projections of the states", "program": "our DFT code", "known_error": "In our tests on eleven compounds of Cr to Ni, VASP's U, which acts on other orbitals than our DFT code's, gave the d states 1 to 9 points more of the valence edge, in one made the lowest empty state another band's, and moved the d states' centre up by up to 0.4 eV and the anion's p down by up to 0.6 in the five where those were compared, while another choice of orbitals often changes a share by 10 to 60% of itself."}, "notes": ["Our DFT code projects the states on free atoms' orbitals, made orthogonal by Löwdin's method, and our own script averages over energy, so counts and shares are approximate.", "A shell's centre is the mean energy of the middle 80% of its filled states, over all its element's atoms, and its marks are the means around their 10% and 90% points. Its count includes its share of the bonds, so a formally empty shell has one too.", "What a shell has below the lowest energy that is counted, as in the 2s bands of N, O and F, is left out, so its count can be short.", "Energies are from the valence-band top, and states are counted down to −12 eV. A shell may have gaps between its marks, so its centre is a mean and needn't be a level. Weight in a distant band can pull a mark far out, and the centre too.", "The U lowers the filled states of the shell that it acts on and raises the empty ones, so these figures depend on its size.", "The shares of the highest filled and the lowest empty state are means over any states that are degenerate with them. Those within 0.3 eV can differ, since a flatter band nearby can outweigh that state.", "The rest of the states lies in shells that aren't named, such as most elements' outer s, or in no orbital, as between the atoms. Most metals' empty p shells aren't projected on, so their neighbours' counts and shares take in part of that weight.", "The remaining notes are on the crystal's structure and ground state.", "r²SCAN+U can choose the wrong magnetic order, or give one to a crystal that really has none.", "A U can give moments to a compound with one d electron that really has none, as it does the metal SrVO₃, and VO₂, whose ions really pair."], "caution": "The crystal's structure or ground state is in some doubt; see the notes after the results.", "structure": {"cell": {"a": 10.226, "b": 3.829, "c": 3.694, "beta": 110.49}, "sites": [["Ti", "2a", 0, 0, 0], ["V", "2a", 0.263, 0, 0.7097], ["O", "2a", 0.0526, 0, 0.5463], ["O", "2a", 0.223, 0, 0.214], ["O", "2a", 0.4612, 0, 0.9515], ["O", "2a", 0.8012, 0, 0.7953]], "relaxed_in": "r²SCAN+U (U = 1.4 eV on Ti and 1 eV on V)", "starting_structure": "a calculated one from the Materials Project"}, "values": {"filled_shells": {"Ti 3d": {"electrons_per_atom": 1.9, "centre_eV": -4.71, "lower_mark_eV": -6.1, "upper_mark_eV": -2.7}, "V 3d": {"electrons_per_atom": 2.9, "centre_eV": -3.81, "lower_mark_eV": -6.2, "upper_mark_eV": -0.3}, "O 2p": {"electrons_per_atom": 4.9, "centre_eV": -3.98, "lower_mark_eV": -6.0, "upper_mark_eV": -2.1}}, "shares_within_0.3_eV_of_the_valence_band_top_percent": {"V 3d": 68, "O 2p": 26, "Ti 3d": 4, "the rest": 2}, "shares_within_0.3_eV_of_the_conduction_band_bottom_percent": {"V 3d": 76, "O 2p": 14, "Ti 3d": 8, "the rest": 3}, "shares_of_the_highest_filled_state_percent": {"V 3d": 64, "O 2p": 31, "Ti 3d": 3, "the rest": 2}, "shares_of_the_lowest_empty_state_percent": {"V 3d": 81, "O 2p": 11, "Ti 3d": 5, "the rest": 2}, "other_spins_edge_below_the_valence_band_top_eV": 1.56, "other_spins_edge_above_the_conduction_band_bottom_eV": 0.41, "top_and_bottom_have_opposite_spins": false}, "ground_state": {"method": "r²SCAN+U", "program": "our DFT code", "energy_above_hull_meV_per_atom": 28, "magnetic_order": "ferromagnetic"}, "notes_on_the_results": {"notes": ["The remaining notes are on the crystal's structure and ground state.", "Another structure of this formula, one from Alexandria in space group C2/m, lies 23 meV per atom below the crystal.", "The electrons with a U may settle in several states, and this is the lowest that a search found in this cell."]}, "run_times": {"this_property": ["Our DFT code, r²SCAN+U single point with density of states (6 atoms, 576 k-points, 16×16×16 k-mesh for the density of states, spin-polarised): 55 s on 16 vCPUs (AMD EPYC)."]}}